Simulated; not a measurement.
{"material": "AgTa₀.₂₅Nb₀.₇₅O₃/YScO₃ on SrTiO₃(001)", "family": "junctions of perovskite oxides", "design": {"substrate": "SrTiO3", "face": "001", "first": "AgTa0.25Nb0.75O3", "second": "YScO3"}, "junction": "AgTa₀.₂₅Nb₀.₇₅O₃/YScO₃ on SrTiO₃(001)", "structure": "perovskite", "substrate": "SrTiO₃", "face": "(001)", "method": {"program": "dft", "version": "0.2.0 for most permittivities and relaxations of superlattices", "settings": "PAW at 520 eV. Each layer is relaxed in r²SCAN as a strained bulk crystal. Its band edges are those of a dielectric-dependent hybrid, which is PBE0 with its share of exact exchange set once to the inverse of the layer's electronic permittivity in r²SCAN. r²SCAN adds the shifts from a finer k-mesh and from spin–orbit coupling. The potentials at the atoms of an r²SCAN superlattice line up the two layers, whose middles are held while the interfaces relax, and the barriers are the mean of its two interfaces'."}, "check_against_measurements": {"summary": "The barrier for holes was compared with five measured junctions (Schafranek et al., 2011; Treske et al., 2015; Baniecki et al., 2017; Kim et al., 2019; Hoffmann et al., 2026), which are too few for a verdict. Two of the five are photoemission values that their authors think 0.3 and 0.4 eV too small, and two more junctions were left out since laboratories disagree. Its mean error was 0.58 eV in a value, more than the measured values' mean size of 0.34 eV, and 0.43 eV in a change between two junctions, which beats predicting no change (0.73 eV) only through one of the five. Two barriers calculated as 1.1 eV were measured as 0.16 and 0.30 eV, and one calculated as −0.54 eV as 0.15 eV. HSE06, which hadn't been chosen beforehand, did better on the same five, with 0.37 eV in a value and 0.16 eV in a change. The barrier for electrons did worse than predicting no change, with a mean error of 1.2 eV on six junctions, whose values were derived from valence offsets and gaps, or from tunnelling fits that their authors call underestimates (Kim et al., 2017 and 2019; Cho et al., 2021). Alloys and the gaps are unchecked.", "properties": {"barrier for holes": {"bar": "missed, with too few cases, an error in a change of 0.43 eV, against a bar of 0.35 and 0.73 for predicting no change, and an error in a value of 0.58 eV, against a bar of 0.17", "least_change_taken_as_resolved": "0.75 eV"}}, "failed": {"barrier for electrons": "an error in a change of 0.83 eV, against a bar of 0.13 and 0.27 for predicting no change"}}, "warnings": "An alloy is one small ordered cell, the interfaces are undoped, and the atoms don't vibrate. Whether a layer could be grown, or would relax its strain, separate or take another structure, is untested. Each bulk layer keeps a centre of inversion, so a ferroelectric is calculated unpolarised. The superlattice's free planes can polarise. In five junctions with a titanate, barring their moves in the plane changed the r²SCAN line-up by up to 0.05 eV. Relaxed in the DFT code's r²SCAN, eleven alloys' lattice constants lay from 0.1% below to 0.8% above the interpolated ones, so an alloy's strains can be out by that much. Two B cations in equal amounts are in rock-salt order, whose gap may be far from a random alloy's. The layers share an AO plane at one interface and a BO₂ plane at the other, and the barriers are the mean of the two. Those planes leave no charge even where the cations' valences differ, so any electron gas is left out.", "definitions": "The barrier for electrons is the second layer's conduction edge less the first's, and that for holes is the first's valence edge less the second's. Of the four methods, the last is the result, and the only one that the check against measurements speaks of. The substrate only sets the lattice in the plane. Strain is positive under tension, against a lattice that in an alloy is interpolated linearly between calculated ones.", "barriers_from_the_first_layer_into_the_second_eV": {"r²SCAN": {"electrons": 2.978, "holes": 0.437}, "HSE06": {"electrons": 3.339, "holes": 0.337}, "dielectric-dependent hybrid": {"electrons": 3.518, "holes": 0.876}, "that hybrid with spin–orbit coupling": {"electrons": 3.523, "holes": 0.933}}, "calculated_alignment": "straddling (type I)", "layers": [{"material": "AgTa₀.₂₅Nb₀.₇₅O₃", "is_an_ordered_model_of_an_alloy": true, "strains_along_the_cell_vectors_in_the_plane_percent": [-0.56, -0.56], "principal_strains_in_the_plane_percent": [-0.56, -0.56], "strain_along_the_growth_percent": 0.5, "mean_bonds_A": {"Ta–O": 1.988, "Nb–O": 1.99}, "mean_B_O_B_angles_degrees": {"in the plane": 158.5, "across the plane": 163.8}, "electronic_permittivity_r2scan": 6.89, "share_of_exact_exchange": 0.145, "orbitals_of_the_edges_r2scan": {"valence": {"O 2p": 0.424, "Ag 4d": 0.575}, "conduction": {"Ta 5d": 0.026, "Nb 4d": 0.956, "Ag 4d": 0.014}}, "gap_eV": {"r²SCAN": 1.599, "HSE06": 2.618, "dielectric-dependent hybrid": 2.449, "that hybrid with spin–orbit coupling": 2.38}, "structure_before_relaxing_A": {"symbols": ["O", "O", "O", "O", "O", "O", "O", "O", "O", "O", "O", "O", "Ta", "Nb", "Nb", "Nb", "Ag", "Ag", "Ag", "Ag"], "cell": [[5.524, 0.0, 0.0], [0.0, 5.524, 0.0], [0.0, 0.0, 7.882423]], "positions": [[1.2429, 1.5191, -0.197059], [4.0049, 1.2429, 0.197059], [1.5191, 4.2811, -0.197059], [4.2811, 4.0049, 0.197059], [0.276202, 0.0, 1.970606], [2.485798, 2.762, 1.970606], [1.2429, 1.5191, 4.138271], [4.0049, 1.2429, 3.744152], [1.5191, 4.2811, 4.138271], [4.2811, 4.0049, 3.744152], [-0.276202, 0.0, 5.911817], [3.038202, 2.762, 5.911817], [0.0, 0.0, 0.0], [2.762, 2.762, 0.0], [0.0, 0.0, 3.941211], [2.762, 2.762, 3.941211], [2.762, 0.0, 1.970606], [0.0, 2.762, 1.970606], [2.762, 0.0, 5.911817], [0.0, 2.762, 5.911817]]}, "structure_after_relaxing_A": {"symbols": ["O", "O", "O", "O", "O", "O", "O", "O", "O", "O", "O", "O", "Ta", "Nb", "Nb", "Nb", "Ag", "Ag", "Ag", "Ag"], "cell": [[5.524, 0.0, 0.0], [0.0, 5.524, 0.0], [-0.001131, -0.003375, 7.895485]], "positions": [[1.16, 1.593528, 7.695858], [3.925111, 1.163562, 0.198462], [1.597758, 4.357063, 7.697024], [4.362869, 3.927097, 0.199628], [0.275389, 0.054121, 1.972025], [2.485173, 2.814976, 1.97412], [1.154955, 1.601453, 4.14692], [3.917294, 1.156562, 3.74916], [1.605574, 4.364063, 4.146326], [4.367914, 3.919172, 3.748565], [5.24748, -0.057496, 5.92346], [3.037696, 2.705649, 5.921366], [-0.0, -0.0, -0.0], [2.762, 2.762, -0.0], [-0.000566, -0.001687, 3.947743], [2.761434, 2.760313, 3.947743], [2.761473, -0.051484, 1.976029], [0.002957, 2.713253, 1.976571], [2.761396, 0.048109, 5.919456], [-0.004089, 2.807373, 5.918915]]}}, {"material": "YScO₃", "is_an_ordered_model_of_an_alloy": false, "strains_along_the_cell_vectors_in_the_plane_percent": [-0.9, -0.9], "principal_strains_in_the_plane_percent": [-0.9, -0.9], "strain_along_the_growth_percent": 1.2, "mean_bonds_A": {"Sc–O": 2.094}, "mean_B_O_B_angles_degrees": {"in the plane": 141.0, "across the plane": 137.8}, "electronic_permittivity_r2scan": 4.34, "share_of_exact_exchange": 0.23, "orbitals_of_the_edges_r2scan": {"valence": {"O 2p": 0.965, "Y 4p": 0.006, "Y 4d": 0.026}, "conduction": {"O 2p": 0.058, "Sc 3d": 0.841, "Y 4d": 0.101}}, "gap_eV": {"r²SCAN": 5.015, "HSE06": 6.294, "dielectric-dependent hybrid": 6.843, "that hybrid with spin–orbit coupling": 6.835}, "structure_before_relaxing_A": {"symbols": ["O", "O", "O", "O", "O", "O", "O", "O", "O", "O", "O", "O", "Sc", "Sc", "Sc", "Sc", "Y", "Y", "Y", "Y"], "cell": [[5.524, 0.0, 0.0], [0.0, 5.524, 0.0], [0.0, 0.0, 7.925734]], "positions": [[1.2429, 1.5191, -0.198139], [4.0049, 1.2429, 0.198139], [1.5191, 4.2811, -0.198139], [4.2811, 4.0049, 0.198139], [0.276206, 0.0, 1.981434], [2.485794, 2.762, 1.981434], [1.2429, 1.5191, 4.161006], [4.0049, 1.2429, 3.764728], [1.5191, 4.2811, 4.161006], [4.2811, 4.0049, 3.764728], [-0.276206, 0.0, 5.944301], [3.038206, 2.762, 5.944301], [0.0, 0.0, 0.0], [2.762, 2.762, 0.0], [0.0, 0.0, 3.962867], [2.762, 2.762, 3.962867], [2.762, 0.0, 1.981434], [0.0, 2.762, 1.981434], [2.762, 0.0, 5.944301], [0.0, 2.762, 5.944301]]}, "structure_after_relaxing_A": {"symbols": ["O", "O", "O", "O", "O", "O", "O", "O", "O", "O", "O", "O", "Sc", "Sc", "Sc", "Sc", "Y", "Y", "Y", "Y"], "cell": [[5.524, 0.0, 0.0], [0.0, 5.524, 0.0], [0.0, 0.0, 7.977825]], "positions": [[1.083969, 1.679674, 7.428888], [3.845969, 1.082326, 0.548937], [1.678031, 4.441674, 7.428888], [4.440031, 3.844326, 0.548937], [0.709903, 0.29932, 1.994456], [2.052097, 3.06132, 1.994456], [1.083969, 1.679674, 4.537849], [3.845969, 1.082326, 3.439976], [1.678031, 4.441674, 4.537849], [4.440031, 3.844326, 3.439976], [4.814097, -0.29932, 5.983369], [3.471903, 2.46268, 5.983369], [-0.0, 0.0, 0.0], [2.762, 2.762, 0.0], [0.0, -0.0, 3.988913], [2.762, 2.762, 3.988913], [2.865009, -0.308366, 1.994456], [-0.103009, 2.453634, 1.994456], [2.658991, 0.308366, 5.983369], [0.103009, 3.070366, 5.983369]]}}], "superlattice": {"thicknesses_A": {"AgTa₀.₂₅Nb₀.₇₅O₃": 21.7, "YScO₃": 25.9}, "atoms_held": [1, 3, 6, 8, 11, 14, 17, 20, 23, 26, 29, 31, 34, 36, 39, 42, 45, 48, 51, 53, 56, 59, 63, 66, 70, 73, 76, 79, 82, 85, 89, 92, 95, 98, 102, 105, 108, 111, 115, 118], "structure_before_relaxing_A": {"symbols": ["O", "O", "O", "O", "O", "O", "O", "O", "O", "O", "O", "O", "O", "O", "O", "O", "O", "O", "O", "O", "O", "O", "O", "O", "O", "O", "O", "O", "O", "O", "O", "O", "O", "Ta", "Ta", "Ta", "Nb", "Nb", "Nb", "Nb", "Nb", "Nb", "Nb", "Nb", "Ag", "Ag", "Ag", "Ag", "Ag", "Ag", "Ag", "Ag", "Ag", "Ag", "Ag", "O", "O", "O", "O", "O", "O", "O", "O", "O", "O", "O", "O", "O", "O", "O", "O", "O", "O", "O", "O", "O", "O", "O", "O", "O", "O", "O", "O", "O", "O", "O", "O", "O", "O", "O", "O", "O", "O", "O", "Sc", "Sc", "Sc", "Sc", "Sc", "Sc", "Sc", "Sc", "Sc", "Sc", "Sc", "Sc", "Sc", "Y", "Y", "Y", "Y", "Y", "Y", "Y", "Y", "Y", "Y", "Y", "Y", "Y"], "cell": [[5.524, 0.0, 0.0], [0.0, 5.524, 0.0], [-0.00311, -0.009281, 47.640515]], "positions": [[1.158021, 1.587622, 47.440888], [1.16, 1.593528, 7.695858], [1.158869, 1.590153, 15.591343], [3.92398, 1.160187, 8.093947], [3.922849, 1.156812, 15.989432], [1.595779, 4.351157, 47.442054], [1.597758, 4.357063, 7.697024], [1.596627, 4.353688, 15.592509], [4.361738, 3.923722, 8.095113], [4.360607, 3.920347, 15.990598], [0.275389, 0.054121, 1.972025], [0.274258, 0.050746, 9.86751], [0.273127, 0.047371, 17.762995], [2.485173, 2.814976, 1.97412], [2.484042, 2.811601, 9.869605], [2.482911, 2.808226, 17.76509], [1.154955, 1.601453, 4.14692], [1.153824, 1.598078, 12.042405], [1.152693, 1.594703, 19.93789], [3.917294, 1.156562, 3.74916], [3.916163, 1.153187, 11.644645], [3.915032, 1.149812, 19.54013], [1.605574, 4.364063, 4.146326], [1.604443, 4.360688, 12.041811], [1.603312, 4.357313, 19.937296], [4.367914, 3.919172, 3.748565], [4.366783, 3.915797, 11.64405], [4.365652, 3.912422, 19.539535], [5.24748, 5.466504, 5.92346], [5.246349, 5.463129, 13.818945], [3.037696, 2.705649, 5.921366], [3.036565, 2.702274, 13.816851], [3.035434, 2.698899, 21.712336], [0.0, -0.0, -0.0], [5.522869, 5.520625, 7.895485], [5.521738, 5.51725, 15.79097], [2.760869, 2.758625, 7.895485], [2.759738, 2.75525, 15.79097], [5.523434, 5.522313, 3.947743], [5.522303, 5.518938, 11.843228], [5.521172, 5.515563, 19.738713], [2.761434, 2.760313, 3.947743], [2.760303, 2.756938, 11.843228], [2.759172, 2.753563, 19.738713], [2.761473, 5.472516, 1.976029], [2.760342, 5.469141, 9.871514], [2.759211, 5.465766, 17.766999], [0.002957, 2.713253, 1.976571], [0.001826, 2.709878, 9.872056], [0.000695, 2.706503, 17.767541], [2.761396, 0.048109, 5.919456], [2.760265, 0.044734, 13.814941], [5.519911, 2.807373, 5.918915], [5.51878, 2.803998, 13.8144], [5.517649, 2.800623, 21.709885], [1.080859, 1.670393, 23.158103], [1.080859, 1.670393, 31.135928], [1.080859, 1.670393, 39.113753], [3.842859, 1.073045, 24.255977], [3.842859, 1.073045, 32.233802], [3.842859, 1.073045, 40.211627], [3.845969, 1.082326, 0.548937], [1.674921, 4.432393, 23.158103], [1.674921, 4.432393, 31.135928], [1.674921, 4.432393, 39.113753], [4.436921, 3.835045, 24.255977], [4.436921, 3.835045, 32.233802], [4.436921, 3.835045, 40.211627], [4.440031, 3.844326, 0.548937], [0.706793, 0.290039, 25.701496], [0.706793, 0.290039, 33.679321], [0.706793, 0.290039, 41.657146], [2.048987, 3.052039, 25.701496], [2.048987, 3.052039, 33.679321], [2.048987, 3.052039, 41.657146], [1.080859, 1.670393, 28.244889], [1.080859, 1.670393, 36.222714], [1.080859, 1.670393, 44.200539], [3.842859, 1.073045, 27.147016], [3.842859, 1.073045, 35.124841], [3.842859, 1.073045, 43.102666], [1.674921, 4.432393, 28.244889], [1.674921, 4.432393, 36.222714], [1.674921, 4.432393, 44.200539], [4.436921, 3.835045, 27.147016], [4.436921, 3.835045, 35.124841], [4.436921, 3.835045, 43.102666], [4.810987, 5.215399, 21.712584], [4.810987, 5.215399, 29.690409], [4.810987, 5.215399, 37.668234], [4.810987, 5.215399, 45.646059], [3.468793, 2.453399, 29.690409], [3.468793, 2.453399, 37.668234], [3.468793, 2.453399, 45.646059], [5.52089, 5.514719, 23.70704], [5.52089, 5.514719, 31.684865], [5.52089, 5.514719, 39.66269], [2.75889, 2.752719, 23.70704], [2.75889, 2.752719, 31.684865], [2.75889, 2.752719, 39.66269], [2.762, 2.762, -0.0], [5.52089, 5.514719, 27.695953], [5.52089, 5.514719, 35.673778], [5.52089, 5.514719, 43.651603], [2.75889, 2.752719, 27.695953], [2.75889, 2.752719, 35.673778], [2.75889, 2.752719, 43.651603], [2.861899, 5.206353, 25.701496], [2.861899, 5.206353, 33.679321], [2.861899, 5.206353, 41.657146], [5.417881, 2.444353, 25.701496], [5.417881, 2.444353, 33.679321], [5.417881, 2.444353, 41.657146], [2.655881, 0.299085, 21.712584], [2.655881, 0.299085, 29.690409], [2.655881, 0.299085, 37.668234], [2.655881, 0.299085, 45.646059], [0.099899, 3.061085, 29.690409], [0.099899, 3.061085, 37.668234], [0.099899, 3.061085, 45.646059]]}, "structure_after_relaxing_A": {"symbols": ["O", "O", "O", "O", "O", "O", "O", "O", "O", "O", "O", "O", "O", "O", "O", "O", "O", "O", "O", "O", "O", "O", "O", "O", "O", "O", "O", "O", "O", "O", "O", "O", "O", "Ta", "Ta", "Ta", "Nb", "Nb", "Nb", "Nb", "Nb", "Nb", "Nb", "Nb", "Ag", "Ag", "Ag", "Ag", "Ag", "Ag", "Ag", "Ag", "Ag", "Ag", "Ag", "O", "O", "O", "O", "O", "O", "O", "O", "O", "O", "O", "O", "O", "O", "O", "O", "O", "O", "O", "O", "O", "O", "O", "O", "O", "O", "O", "O", "O", "O", "O", "O", "O", "O", "O", "O", "O", "O", "O", "Sc", "Sc", "Sc", "Sc", "Sc", "Sc", "Sc", "Sc", "Sc", "Sc", "Sc", "Sc", "Sc", "Y", "Y", "Y", "Y", "Y", "Y", "Y", "Y", "Y", "Y", "Y", "Y", "Y"], "cell": [[5.524, 0.0, 0.0], [0.0, 5.524, 0.0], [-0.00311, -0.009281, 47.640515]], "positions": [[1.087305, 1.474825, 47.062494], [1.16, 1.593528, 7.695858], [1.174316, 1.570219, 15.557793], [3.92398, 1.160187, 8.093947], [3.919934, 1.158212, 15.998291], [1.552406, 4.337307, 47.043546], [1.597758, 4.357063, 7.697024], [1.575056, 4.330502, 15.590183], [4.361738, 3.923722, 8.095113], [4.353419, 3.922971, 16.006377], [0.347697, 0.09059, 1.932236], [0.274258, 0.050746, 9.86751], [0.309668, 0.069026, 17.764798], [2.424751, 2.892556, 2.036497], [2.484042, 2.811601, 9.869605], [2.42623, 2.771986, 17.77049], [1.147222, 1.605124, 4.183617], [1.153824, 1.598078, 12.042405], [1.223444, 1.499036, 20.10232], [3.940171, 1.161928, 3.709147], [3.916163, 1.153187, 11.644645], [3.857505, 1.064956, 19.531435], [1.633231, 4.397566, 4.183992], [1.604443, 4.360688, 12.041811], [1.712326, 4.419607, 20.13007], [4.401119, 3.926605, 3.734864], [4.366783, 3.915797, 11.64405], [4.433167, 3.862074, 19.376049], [5.230204, 5.471003, 5.924826], [5.246349, 5.463129, 13.818945], [3.044304, 2.718498, 5.934031], [3.036565, 2.702274, 13.816851], [3.24625, 2.610494, 21.580242], [-0.055109, -0.02685, 0.047153], [5.522869, 5.520625, 7.895485], [5.505375, 5.605285, 15.793351], [2.760869, 2.758625, 7.895485], [2.77489, 2.845394, 15.781103], [5.56504, 5.383083, 3.99147], [5.522303, 5.518938, 11.843228], [5.476373, 5.640174, 19.759353], [2.739246, 2.614437, 3.909488], [2.760303, 2.756938, 11.843228], [2.832231, 2.931094, 19.725856], [2.783443, 5.361834, 1.969958], [2.760342, 5.469141, 9.871514], [2.702629, 5.526561, 17.725104], [-0.003338, 2.613377, 1.95947], [0.001826, 2.709878, 9.872056], [0.066702, 2.717015, 17.735043], [2.785064, 0.026506, 5.937579], [2.760265, 0.044734, 13.814941], [5.478934, 2.759403, 5.928694], [5.51878, 2.803998, 13.8144], [5.554328, 2.962313, 21.930501], [1.252468, 1.587701, 23.160195], [1.080859, 1.670393, 31.135928], [1.078688, 1.671183, 39.116575], [3.954254, 1.121646, 24.119722], [3.842859, 1.073045, 32.233802], [3.845519, 1.077701, 40.220802], [3.782841, 0.886006, 0.147581], [1.941022, 4.602209, 23.345654], [1.674921, 4.432393, 31.135928], [1.672539, 4.432403, 39.114845], [4.461625, 3.895105, 24.346118], [4.436921, 3.835045, 32.233802], [4.428687, 3.842591, 40.227873], [4.613467, 3.722296, 0.150237], [0.73284, 0.290982, 25.69932], [0.706793, 0.290039, 33.679321], [0.709918, 0.287408, 41.65002], [2.075038, 3.050875, 25.693125], [2.048987, 3.052039, 33.679321], [2.044528, 3.047249, 41.649735], [1.107265, 1.662172, 28.242098], [1.080859, 1.670393, 36.222714], [1.070681, 1.660966, 44.191922], [3.880903, 1.094454, 27.079394], [3.842859, 1.073045, 35.124841], [3.841364, 1.052355, 43.116841], [1.675332, 4.418829, 28.262632], [1.674921, 4.432393, 36.222714], [1.693888, 4.436152, 44.17146], [4.470908, 3.825573, 27.181479], [4.436921, 3.835045, 35.124841], [4.452888, 3.810534, 43.13798], [4.975809, 5.322306, 21.612544], [4.813481, 5.224357, 29.68935], [4.810987, 5.215399, 37.668234], [4.881938, 5.248478, 45.647865], [3.476765, 2.447296, 29.688214], [3.468793, 2.453399, 37.668234], [3.398129, 2.471706, 45.620638], [5.636118, 5.465791, 23.723809], [5.52089, 5.514719, 31.684865], [5.51806, 5.515524, 39.655815], [2.773823, 2.79795, 23.730654], [2.75889, 2.752719, 31.684865], [2.757479, 2.752877, 39.658573], [2.798783, 2.770333, 0.018422], [5.537237, 5.514283, 27.689018], [5.52089, 5.514719, 35.673778], [5.547555, 5.502493, 43.624392], [2.779223, 2.763284, 27.689663], [2.75889, 2.752719, 35.673778], [2.737734, 2.740062, 43.638053], [2.906583, 5.235088, 25.605267], [2.861899, 5.206353, 33.679321], [2.863646, 5.1999, 41.659686], [5.432927, 2.441307, 25.712886], [5.417881, 2.444353, 33.679321], [5.412389, 2.439194, 41.657604], [2.719594, 0.378526, 21.799739], [2.65319, 0.298278, 29.691706], [2.655881, 0.299085, 37.668234], [2.671945, 0.287931, 45.644058], [0.107652, 3.064451, 29.671174], [0.099899, 3.061085, 37.668234], [0.049372, 3.032996, 45.639482]]}}, "run_times": ["r²SCAN relaxation of a strained layer in the DFT code, 4 runs (20 atoms): 39 to 98 s each on 16 vCPUs (AMD EPYC, Intel Xeon).", "r²SCAN bands and permittivity of a strained layer in the DFT code, 2 runs (20 atoms): 51 to 167 s each on 16 vCPUs (AMD EPYC, Intel Xeon).", "r²SCAN, HSE06, dielectric-dependent hybrid and spin–orbit levels of a strained layer in the DFT code, 2 runs (20 atoms): 94 to 196 s each on 16 vCPUs (AMD EPYC).", "r²SCAN relaxation of the superlattice (120 atoms): 342 s on 16 vCPUs (Intel Xeon)."]}